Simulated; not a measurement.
{"formula": "SrMgSi2P4", "space_group": "I-4", "property": "effective masses", "method": {"name": "r²SCAN without spin–orbit coupling or phonons, as the bare bands' conductivity masses, averaged over each edge's carriers at 300 K", "program": "The DFT code and BoltzTraP2 26.3.1", "known_error": "In our tests against HSE06 with spin–orbit coupling, r²SCAN's mean masses were 8% off for the electrons of 12 semiconductors and 13% off for the holes of nine, which were mostly too light."}, "notes": ["A carrier's mass is the harmonic mean over directions.", "The distance to the next band is the least at one k-point, among the states within 0.1 eV of the edge.", "Coordinates of k are in the reciprocal axes of the conventional cell.", "The remaining notes are on the crystal's structure and ground state.", "The gap in r²SCAN is typically 20 to 30% too narrow, by our tests."], "caution": "Some of these results are doubtful; see the notes after them.", "structure": {"cell": {"a": 6.425, "c": 8.398}, "sites": [["Sr", "2a", 0, 0, 0], ["Mg", "2c", 0, 0.5, 0.25], ["Si", "2b", 0, 0, 0.5], ["Si", "2d", 0, 0.5, 0.75], ["P", "8g", 0.1786, 0.229, 0.6436]], "relaxed_in": "r²SCAN", "starting_structure": "a calculated one from the Open Quantum Materials Database"}, "values": {"electron_mass_mₑ": 0.42, "electron_masses_by_direction_mₑ": {"in the ab plane": 0.31, "along c": 1.5}, "electron_density_of_states_mass_mₑ": 1.3, "effective_density_of_conduction_states_at_300_K_per_cm3": 3.6e+19, "conduction_bottom_at": "zone-boundary point k = (0.5, 0.5, 0)", "distance_to_the_next_conduction_band_eV": 0.55, "hole_mass_mₑ": 0.82, "hole_masses_by_direction_mₑ": {"in the ab plane": 1.4, "along c": 0.46}, "hole_density_of_states_mass_mₑ": 0.96, "effective_density_of_valence_states_at_300_K_per_cm3": 2.4e+19, "valence_top_at": "Γ", "distance_to_the_next_valence_band_eV": 0.34}, "ground_state": {"method": "r²SCAN", "program": "dft", "energy_above_hull_meV_per_atom": 85, "magnetic_order": "none"}, "notes_on_the_results": {"notes": ["HSE06 puts the conduction bottom at Γ, so the electrons' masses may differ from these."]}, "run_times": {"this_property": ["r²SCAN single point with band energies, 2 runs (8 atoms, 4×4×4 k-mesh): 6 s (bands at 1 k-point) and 10 s (bands at 52 k-points) on 4 vCPUs (AMD EPYC).", "r²SCAN single point with band energies, 5 runs (8 atoms, 4×4×4 k-mesh): from 7 s (bands at 257 k-points) to 11 s (bands at 320 k-points) on 16 vCPUs (AMD EPYC), summing to 45 s.", "BoltzTraP2, band interpolation and Boltzmann transport (8 atoms, 4 bands, 812 irreducible k-points): 39 s on 4 vCPUs (AMD EPYC).", "Together these used 16 vCPU-minutes."]}}